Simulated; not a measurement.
{"formula": "CoPt", "space_group": "P4/mmm", "property": "dilute substitutional solute", "of": {"solute": "As"}, "method": {"name": "r²SCAN supercell, relaxed in a fixed cell and corrected for its strain", "program": "dft", "known_error": "In pure non-magnetic metals, plain r²SCAN missed 22 measured heats of solution by 0.13 eV on average and up to 0.5, 32 changes of volume by 0.6 Å³ and up to 3.8, with transition metals' the worst, and 18 bindings with a vacancy by 0.07 eV and up to 0.2, and all three heats at saturation were 0.3 to 0.7 eV too high; no compound was checked; no magnet was checked in this functional."}, "notes": ["One atom of As took the place of one of Co or Pt in a ferromagnetic supercell of 64 atoms that repeats every 10.6 Å, and the atoms were relaxed in the fixed cell. Each of two unlike sites was calculated.", "No site between the atoms was calculated. Each relaxation kept its starting symmetry, so a lower form with less would have been missed. Zero-point motion and the entropy of vibrations are left out.", "The values leave out spin–orbit coupling.", "The remaining notes are on the crystal's structure and ground state.", "r²SCAN puts the magnetic metals Cr, Fe and Co too low in energy beside many of their compounds, so one that has been made can seem unstable, most of all where that element is among its competing phases.", "r²SCAN can give a metal moments that are too large, or that the real one lacks, and can choose the wrong order."], "structure": {"cell": {"a": 2.675, "c": 3.732}, "sites": [["Co", "1a", 0, 0, 0], ["Pt", "1d", 0.5, 0.5, 0.5]], "relaxed_in": "r²SCAN", "starting_structure": "a measured one from the Crystallography Open Database"}, "values": {"replaces": "Co", "heat_of_solution_from_its_element_eV": 0.14, "chemical_potential_of_the_replaced_atom_for_that_heat_from_its_element_eV": -0.1, "heat_of_solution_at_saturation_eV": 0.94, "change_of_volume_Å3_per_solute_atom": 6.1}, "ground_state": {"method": "r²SCAN", "program": "dft", "energy_above_hull_meV_per_atom": 2, "magnetic_order": "ferromagnetic"}, "notes_on_the_results": {"notes": ["Its heat of solution on Co is 0.14 eV, counted from black As (space group Cmce, not its usual form). That is for the growth of the host that favours the solute most, with a chemical potential, counted from the element at 0 K, of −0.10 eV for Co, in equilibrium with solid CoPt₂ from Alexandria. It would be 0.53 eV on Pt, in the growth that favours each. At saturation the heat on Co is 0.94 eV, with chemical potentials, counted from the elements at 0 K, of −0.80 eV for As and −0.10 eV for Co, in equilibrium with solid PtAs₂ from the Materials Project and solid Co₂Pt₃ from Alexandria. That heat depends on how stable solid Co₂Pt₃ really is, for which only a predicted structure was used. The higher that is, the less dissolves.", "Relaxing moves the nearest atoms: 8 Pt by 0.01 Å inwards on average; 4 Co by 0.16 Å outwards on average. By the cell's stress and the host's bulk modulus, each atom of As would swell the crystal by 6.1 Å³, or 46% of a mean atom's volume. For the fixed cell's strain, 0.02 eV has been taken off its energy there. The As has next to no moment. It changes the crystal's net moment by −2.84 μB."]}, "run_times": {"this_property": ["Choice of a supercell: 5 s on 16 vCPUs (Intel Xeon).", "r²SCAN single point, 3 runs (2 atoms, 6,144 k-points, spin-polarised): 11 to 41 s each on 4 vCPUs, summing to 93 s.", "r²SCAN single point, 2 runs (64 atoms, 192 k-points, spin-polarised): 4.8 to 5.4 min each on 16 vCPUs (AMD EPYC).", "r²SCAN relaxation in a fixed cell, 4 runs (64 atoms, 16 k-points, spin-polarised): from 60 s (3 steps) to 91 s (5 steps) on 16 vCPUs (AMD EPYC), summing to 5.0 min.", "Together these used 4.2 vCPU-hours.", "Its runs, timed or not, include those on the perfect crystal, but not any shared ones behind its elements' energies and its competing phases."]}}